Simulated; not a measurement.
{"formula": "RbPbRhF6", "space_group": "Imma", "property": "effective masses", "method": {"name": "r²SCAN without spin–orbit coupling or phonons, as the bare bands' conductivity masses, averaged over each edge's carriers at 300 K", "program": "The DFT code and BoltzTraP2 26.3.1", "known_error": "We have no test on the edges of a gap that may lie between d levels, whose masses depend strongly on the functional."}, "notes": ["A carrier's mass is the harmonic mean over directions.", "The distance to the next band is the least at one k-point, among the states within 0.1 eV of the edge.", "Spin–orbit coupling on its heavy atoms can change the masses markedly.", "Values are capped at 50 mₑ. A heavier mass is only rough, and the interpolation's noise can make it far too light.", "Coordinates of k are in the reciprocal axes of the conventional cell.", "The remaining notes are on the crystal's structure and ground state.", "In our tests on compounds of Rh, Ir, Pd, Pt or Au with oxygen or a halogen, the gap in r²SCAN was typically 30 to 50% narrower than HSE06's, which may itself be too wide."], "caution": "Some of these results are doubtful; see the notes after them.", "values": {"electron_mass_mₑ": 2.4, "electron_masses_by_direction_mₑ": {"along a": 0.8, "along b": "over 50", "along c": "over 50"}, "electron_density_of_states_mass_mₑ": 8.6, "effective_density_of_conduction_states_at_300_K_per_cm3": 6.4e+20, "conduction_bottom_at": "zone-boundary point k = (0, 0, 1)", "distance_to_the_next_conduction_band_eV": 1.07, "hole_mass_mₑ": 2.4, "hole_masses_by_direction_mₑ": {"along a": 2.2, "along c": 2.4, "along b": 2.7}, "hole_density_of_states_mass_mₑ": 2.2, "effective_density_of_valence_states_at_300_K_per_cm3": 8.3e+19, "valence_top_at": "Γ", "distance_to_the_next_valence_band_eV": 0.1}, "structure": {"cell": {"a": 7.423, "b": 8.084, "c": 10.387}, "sites": [["Rb", "4e", 0, 0.25, 0.594], ["Pb", "4a", 0, 0, 0], ["Rh", "4c", 0.25, 0.25, 0.25], ["F", "4e", 0, 0.25, 0.1813], ["F", "4e", 0, 0.25, 0.8746], ["F", "16j", 0.2098, 0.0779, 0.3818]], "relaxed_in": "r²SCAN", "starting_structure": "a calculated one from the Alexandria database"}, "ground_state": {"method": "r²SCAN", "program": "dft", "energy_above_hull_meV_per_atom": 33, "magnetic_order": "none"}, "notes_on_the_results": {"notes": ["The conduction band comes within 0.02 eV of its bottom at Γ too.", "Electrons, whose edge lies at the zone-boundary point k = (0, 0, 1): 0.80 mₑ along a, 260 along b and 400 along c, with a harmonic mean of 2.39. Their band comes within 0.02 eV of that edge at Γ, where the gap counts as direct. Their density-of-states mass, with all bands and valleys, is 8.65 mₑ. At the edge's own wavevector, the next band lies 1.16 eV higher. Among the states within 0.1 eV of the edge, that vertical distance falls to about 1.07 eV.", "The gap of these bands, 1.35 eV, is well under HSE06's with spin–orbit coupling, 2.93, but HSE06 can overstate the gaps of such compounds, so either may be the nearer."]}, "run_times": {"this_property": ["r²SCAN single point with band energies, 5 runs (18 atoms, 3×3×3 k-mesh): from 8 s (bands at 38 k-points) to 35 s (bands at 320 k-points) on 16 vCPUs (Intel Xeon), summing to 1.9 min.", "BoltzTraP2, band interpolation and Boltzmann transport (18 atoms, 5 bands, 495 irreducible k-points): 6 s on 4 vCPUs (AMD EPYC).", "Together these used 30 vCPU-minutes."]}}